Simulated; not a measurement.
{"formula": "Sr2Cr2OSe2F2", "space_group": "I4/mmm", "property": "magnetocrystalline anisotropy and orbital moments", "method": {"name": "r²SCAN with spin–orbit coupling, in the projected form, by second variation, without the spins' canting", "program": "dft", "known_error": "Our tests hardly cover such a crystal, and so don't give its error. r²SCAN has no unique form for spins that can tilt. On 60 random magnets with small cells, in the DFT code but with older PAW data and coarser k-meshes, the spin–orbit part in its multicollinear form, which we trust less, differed from the projected form's by a median of 21%, and had the other sign for 6."}, "notes": ["These values belong to the calculated collinear order, which may well not be the real one, and another order would have others.", "In the calculated order, spins are opposed in all of the Cr–Cr pairs at 2.88 Å and in none at 4.07 Å. The real crystal's pattern can be another.", "The anisotropy is for 0 K, and includes the dipolar energy. We haven't tested the orbital moments against measurements.", "The remaining notes are on the crystal's structure and ground state.", "r²SCAN can choose the wrong magnetic order, or give one to a crystal that really has none.", "r²SCAN puts the magnetic metals Cr, Fe and Co too low in energy beside many of their compounds, so this crystal's energy above the hull may be too high."], "caution": "Some of these results are doubtful; see the notes after them.", "values": {"anisotropy_constant_MJ_per_m3": 0.27, "anisotropy_energy_meV_per_magnetic_atom": 0.13, "easy_axis": "c", "direction_is_clear_of_the_known_error": null, "orbital_moments_μB": {"spins along c": {"Cr": -0.014}, "spins along a": {"Cr": -0.006}}}, "structure": {"cell": {"a": 4.075, "c": 18.973}, "sites": [["Sr", "4e", 0, 0, 0.1755], ["Cr", "4c", 0, 0.5, 0], ["O", "2a", 0, 0, 0], ["Se", "4e", 0, 0, 0.4026], ["F", "4d", 0, 0.5, 0.25]], "relaxed_in": "r²SCAN", "starting_structure": "a guess, made by putting other elements into a known structure and scaling its cell"}, "ground_state": {"method": "r²SCAN", "program": "dft", "energy_above_hull_meV_per_atom": 56, "magnetic_order": "antiferromagnetic"}, "notes_on_the_results": {"notes": ["These values may be far off, even in sign, since it is an insulator whose Cr has 4 of one spin's d orbitals, and none of the other's, over 80% full.", "Spin–orbit coupling is added to the collinear state by second variation. In r²SCAN the spin moments within atomic spheres are Cr ±2.96 μB. Without spin–orbit coupling, and on a rough k-mesh, the gap is about 0.2 eV.", "The easy axis comes out as c. Spins at right angles to it, along a, cost 0.135 meV per magnetic atom more, so K = 0.275 MJ/m³, to within about 0.002 from the k-points and their smearing. In our tests on insulators semilocal functionals have missed by as much as this K, so which direction is easiest is in some doubt.", "In meV per magnetic atom, the energy along a less that along c is made of +0.081 from spin–orbit coupling in second variation and +0.054 from the dipolar fields between the atoms (without a sample's shape). Half the change in each element's spin–orbit energy is Sr +0.000, Cr +0.116, O +0.001, Se −0.035, F +0.000. That splits what two elements cause together equally between them, and would add up to the first part if second order were exact.", "Orbital moments are means over a site's atoms, projected on orthogonalised (Löwdin) atomic orbitals, in second variation, and positive where parallel to the atom's spin.", "The dipolar part is summed over the spin density of the run without spin–orbit coupling. It leaves out each atom's field on itself, taking an atom to be all the points that lie nearest to it. With touching spheres as the atoms, it would be +0.067 meV per magnetic atom, in place of +0.054.", "In its projected form, r²SCAN sees the spin density only along the direction that is being tested, so a tilt of the spins away from that direction has no exchange field. Symmetry lets the spins cant when they lie along some of these directions. The projected form leaves out the energy of that canting, which can exceed the whole anisotropy, and reverse its sign. Second variation in the multicollinear form, which includes canting but can also give an ion a false anisotropy, above all one of spin ½, would make the whole energy along a less that along c +0.164 meV per magnetic atom, in place of +0.135.", "The finest k-mesh has 1,176 points, with a smearing of 0.05 eV. The directions are compared by their free energies at that smearing. The PAW data and the cutoff, of 627 eV, are the defaults of the DFT code.", "The remaining notes are on the crystal's structure and ground state.", "Without a U, the gap in r²SCAN of a compound with moments on an open d shell can be several times too narrow."]}, "run_times": {"this_property": ["r²SCAN single point (9 atoms, 147 k-points, spin-polarised): 18 s on 4 vCPUs (Intel Xeon).", "NumPy and SciPy, dipolar sum over the spin density: 6 s on 4 vCPUs (Intel Xeon).", "r²SCAN single point with force-theorem magnetic anisotropy, continued from the converged state, 2 runs (9 atoms, 147 k-points, 1,176-point k-mesh for the non-self-consistent bands, spin-polarised): 2.2 to 3.6 min each on 4 vCPUs (Intel Xeon).", "Together these used 25 vCPU-minutes."]}}